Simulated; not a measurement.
{"what": "The passage of one Cd atom through monolayer 1H-MoTe₂ with no defect.", "series": ["Metals through monolayer 1H-MoTe₂ with no defect (the metal changes)", "Cd through openings in monolayer 1H-MoTe₂ (the opening changes)", "Cd through sheets with no defect (the sheet changes)"], "method": "Plane-wave PAW DFT in our DFT code, with a smooth cutoff about 450 eV, Gaussian smearing of 0.01 eV, a dipole correction and a search for lower electronic states at each minimum and top. Structures, and every value that names no other method, are from r²SCAN+rVV10 on Γ alone, at its own lattice constant. The values of HSE06+rVV10, rev-vdW-DF2, RPBE are single points at those structures, and not their own minima or saddles. HSE06's rVV10 has our DFT code's own fitted damping. RPBE has no dispersion. Each value under energies includes the change that r²SCAN+rVV10 gave on a Γ-centred 3×3 k-mesh. The periodic cell is neutral, with one guest, and the sheet free-standing, with no substrate, metal film or field. Energies are static, with no zero-point or thermal terms, and with collinear spin and no spin–orbit coupling.", "search": "The learned potential PET-MAD-S 1.6 proposed the structures: it dropped the atom on up to ten spots of each face (or of one, where they're alike) and put it at 16 random places in the sheet, all within 2.6 Å of the cell's middle, and relaxed 6 ways through, of which 2 had their minima relaxed in DFT. The minima and tops given here were then relaxed in r²SCAN+rVV10, with every atom free and the cell fixed, the tops by a climbing elastic band. The atom was also dropped on any of the usual sites that those lacked in r²SCAN+rVV10 itself. The path is the lowest over all those hops, which may be joined through copies by symmetry. Hops that looked far lower than the highest weren't climbed. No path was tried on which the atom stays behind in place of one of the sheet's, so a lower route may exist. The landings and the path were chosen on the coarser k-mesh. In choosing the deepest minimum, one more within 0.15 eV of the lowest was also compared on the finer one.", "lab_check": "The barriers are unchecked, as we found no measured one for a metal's passage through a known opening. Against related measurements, mostly on supported sheets or bulk crystals, r²SCAN+rVV10 missed two of our marks. Taking a top under the free atom's energy plus 0.3 eV as passable, it gave 4 of 5 reported outcomes (3 of them inferred with DFT's help), but not the only one that was blocked, Au at bilayer silica. For K on graphene it gave a binding 46% (0.46 eV) stronger, and a height just over 7% lower, than those on graphite, against marks of 25% and 7%. It met our marks on 6 bond lengths in graphene's holes (1.2% off on average; 4 are EXAFS fits of N-doped carbon powders) and on adatoms' sites and magnetism (5 of 6 right, but not Co's site).", "known_errors": "The search can miss a lower path or minimum. A second one, with other random starts and twice the effort, moved 5 of 58 random cases' barriers by over 0.1 eV: one down by 0.4 eV (53%), and four up by 8 to 14%. Another learned potential led DFT to a barrier over 0.1 eV lower in 2 of 27 (by 4 to 5%), and to such a deeper minimum in 1 of 28 (by 7% of its binding). Cells about twice as large moved 10 barriers by 0.05 eV on average (1.5% of their mean, but 45% of the smallest), and their binding energies by up to 7%, though the cases that depend most on the k-mesh weren't among them. In 4 cases VASP, on the same structures, differed by up to 0.02 eV in the barrier (at most 8%) and up to 0.13 eV in the binding energy (29% of that one).", "definitions": "A minimum counts if the guest has pulled none of the sheet's atoms from its place, or else only where no other was found. A landing is the lowest such one that an atom dropped from that side relaxed into, which can lie within the sheet, or at which the proposed paths stopped at over 2.3 Å from the middle on that side, if the way from there has the same top. A barrier is the path's top over that landing, so it leaves out the energy to get away again afterwards. The binding energy is the free atom's and the empty sheet's, less that of the deepest minimum that counts, which needn't lie on the path. A height is over the sheet's middle plane, as that lies about the atom. The solid metal is hcp Cd.", "empty_sheet": {"cell": "Mo21Te42", "unstrained_lattice_constant_A": 3.54, "faces_are_alike": true, "widest_straight_channel_radius_to_the_nuclei_A": 2.04, "cell_moment_muB": {"r²SCAN+rVV10": 0.0, "HSE06+rVV10": 0.0, "rev-vdW-DF2": 0.0, "RPBE": 0.0}, "highest_filled_and_lowest_empty_level_from_the_upper_vacuum_eV": {"r²SCAN+rVV10": [-5.07, -3.9], "HSE06+rVV10": [-5.31, -3.77]}}, "free_atom_moment_muB": {"r²SCAN+rVV10": 0.0, "HSE06+rVV10": 0.0, "rev-vdW-DF2": 0.0, "RPBE": 0.0}, "outcome": "In r²SCAN+rVV10 the cell's moment is 0 μB at the upper landing and 2 at the top, so the barrier assumes that the spin changes freely on the way.", "energies": {"barrier_from_above_eV": {"r²SCAN+rVV10": 3.1, "HSE06+rVV10": 3.06, "rev-vdW-DF2": 3.06, "RPBE": 3.01}, "binding_energy_eV": {"r²SCAN+rVV10": 0.25, "HSE06+rVV10": 0.28, "rev-vdW-DF2": 0.17, "RPBE": -0.14}, "top_over_the_free_atom_eV": {"r²SCAN+rVV10": 2.85, "HSE06+rVV10": 2.78, "rev-vdW-DF2": 2.9, "RPBE": 3.15}, "deepest_minimum_over_the_solid_metal_eV": {"r²SCAN+rVV10": 1.08}, "top_over_the_solid_metal_eV": {"r²SCAN+rVV10": 4.18}}, "agreement": {"barrier_from_above": "The 4 functionals span 0.09 eV (3% of r²SCAN+rVV10's value), and agree on the sign.", "binding_energy": "The 4 functionals span 0.42 eV (168% of r²SCAN+rVV10's value), and differ in sign.", "top_over_the_free_atom": "The 4 functionals span 0.37 eV (13% of r²SCAN+rVV10's value), and agree on the sign."}, "rates": {"about": "log₁₀ of the passages a second of an atom at the upper landing, by Arrhenius's law with an assumed, and not calculated, attempt frequency of 10¹³ per second. It leaves out getting away on the far side, and the atom's leaving by easier ways.", "at_100_C": {"r²SCAN+rVV10": -28.9, "HSE06+rVV10": -28.3, "rev-vdW-DF2": -28.3, "RPBE": -27.7, "spread_in_decades": 1.2}, "at_400_C": {"r²SCAN+rVV10": -10.2, "HSE06+rVV10": -9.9, "rev-vdW-DF2": -9.9, "RPBE": -9.5, "spread_in_decades": 0.7}}, "landing_from_above": {"height_A": 4.77, "nearest_neighbours_A": {"Te": [3.62, 3.62, 3.62]}, "guest_hirshfeld_moment_muB": 0.0, "guest_bader_charge_e": 0.05, "largest_move_of_a_sheet_atom_A": 0.02, "cell_moment_muB": {"r²SCAN+rVV10": 0.0, "HSE06+rVV10": 0.0, "rev-vdW-DF2": 0.0, "RPBE": 0.0}, "highest_filled_and_lowest_empty_level_from_the_upper_vacuum_eV": {"r²SCAN+rVV10": [-5.11, -3.93], "HSE06+rVV10": [-5.32, -3.78]}}, "top_of_the_path": {"height_A": 4.84, "nearest_neighbours_A": {"Te": [3.68, 3.69, 3.7]}, "guest_hirshfeld_moment_muB": 0.0, "guest_bader_charge_e": 0.04, "sheet_bonds_opened": ["Mo–Te from 2.72 to 3.71 Å"], "sheet_bonds_made": ["Mo–Mo from 3.54 to 2.83 Å", "Mo–Mo from 3.54 to 2.83 Å"], "largest_move_of_a_sheet_atom_A": 1.08, "cell_moment_muB": {"r²SCAN+rVV10": 2.0, "HSE06+rVV10": 2.0, "rev-vdW-DF2": 2.0, "RPBE": 2.0}, "highest_filled_and_lowest_empty_level_from_the_upper_vacuum_eV": {"r²SCAN+rVV10": [-4.93, -4.48], "HSE06+rVV10": [-5.24, -4.37]}, "energy_of_bending_the_sheet_alone_eV": 2.98}, "path": {"about": "From above to below, in r²SCAN+rVV10, without the finer mesh. Energies count from the landing from above, and the images' include the smearing's entropy.", "steps": [{"minimum_eV": 0.0, "height_A": 4.77, "nearest_neighbours_A": {"Te": [3.62, 3.62, 3.62]}}, {"hop": "a copy of another by symmetry", "top_eV": 3.0, "images_height_A": [4.85, 5.03, 4.82, 4.84, 4.1, 3.01, 1.56, 0.63, 0.0], "images_eV": [0.02, 0.03, 0.11, 3.0, 2.76, 2.94, 2.65, 2.37, 2.04], "images_cell_moment_muB": [0.0, 0.0, 0.0, 2.0, 2.0, 2.0, 2.0, 2.0, 2.0], "its_dips_relaxed": [{"minimum_eV": 2.65, "height_A": 4.8, "nearest_neighbours_A": {"Te": [3.49]}}]}, {"minimum_eV": 2.04, "height_A": -0.0, "nearest_neighbours_A": {"Mo": [2.69, 2.75, 2.96], "Te": [2.72, 2.72, 2.89, 2.89]}}, {"hop": "climbed", "top_eV": 3.0, "images_height_A": [-0.0, -0.63, -1.56, -3.01, -4.1, -4.84, -4.82, -5.03, -4.85], "images_eV": [2.04, 2.37, 2.65, 2.94, 2.76, 3.0, 0.11, 0.03, 0.02], "images_cell_moment_muB": [2.0, 2.0, 2.0, 2.0, 2.0, 2.0, 0.0, 0.0, 0.0], "its_dips_relaxed": [{"minimum_eV": 2.65, "height_A": -4.8, "nearest_neighbours_A": {"Te": [3.49]}}]}, {"minimum_eV": 0.0, "height_A": -4.77, "nearest_neighbours_A": {"Te": [3.62, 3.62, 3.62]}}], "higher_paths_tops_eV": [3.04, 3.7]}, "structures": {"about": "Cartesian positions in Å, from r²SCAN+rVV10, of the guest and of 24 of the sheet's atoms about its way.", "cell": [[15.928, 3.065, 0.0], [-10.619, 12.261, 0.0], [0.0, 0.0, 18.0]], "empty": ["Mo 0.00 2.04 0.00", "Te 1.77 1.02 1.80", "Te 1.77 1.02 -1.80", "Te 0.00 4.09 1.80", "Te 0.00 4.09 -1.80", "Mo 5.31 -1.02 0.00", "Mo 3.54 2.04 0.00", "Te 5.31 1.02 1.80", "Te 5.31 1.02 -1.80", "Te -3.54 -2.04 1.80", "Te -3.54 -2.04 -1.80", "Mo 0.00 -4.09 0.00", "Te 1.77 -5.11 1.80", "Te 1.77 -5.11 -1.80", "Mo -1.77 -1.02 0.00", "Te 0.00 -2.04 1.80", "Te 0.00 -2.04 -1.80", "Mo -3.54 2.04 0.00", "Te -1.77 1.02 1.80", "Te -1.77 1.02 -1.80", "Mo 3.54 -4.09 0.00", "Mo 1.77 -1.02 0.00", "Te 3.54 -2.04 1.80", "Te 3.54 -2.04 -1.80"], "landing_from_above": ["Cd 1.77 -1.02 4.78", "Mo -0.01 2.04 0.00", "Te 1.77 1.04 1.80", "Te 1.77 1.01 -1.79", "Te 0.00 4.09 1.80", "Te 0.00 4.09 -1.80", "Mo 5.31 -1.02 0.00", "Mo 3.54 2.04 0.00", "Te 5.31 1.02 1.80", "Te 5.31 1.02 -1.80", "Te -3.54 -2.04 1.80", "Te -3.54 -2.04 -1.80", "Mo 0.00 -4.09 0.00", "Te 1.77 -5.11 1.80", "Te 1.77 -5.11 -1.80", "Mo -1.77 -1.02 0.00", "Te -0.01 -2.05 1.80", "Te 0.01 -2.04 -1.79", "Mo -3.54 2.04 0.00", "Te -1.77 1.02 1.80", "Te -1.77 1.02 -1.80", "Mo 3.54 -4.09 0.00", "Mo 1.77 -1.02 0.02", "Te 3.55 -2.05 1.80", "Te 3.53 -2.04 -1.79"], "top_of_the_path": ["Cd 1.79 -1.02 4.82", "Mo -0.08 2.12 -0.02", "Te 1.69 1.10 1.80", "Te 1.65 1.28 -1.97", "Te 0.00 4.14 1.79", "Te -0.03 4.18 -1.79", "Mo 5.39 -1.29 -0.02", "Mo 3.34 2.25 -0.02", "Te 5.15 0.93 1.66", "Te 5.08 0.89 -1.70", "Te -3.59 -2.05 1.85", "Te -3.53 -2.04 -1.81", "Mo -0.01 -4.18 0.05", "Te 1.79 -5.14 1.82", "Te 1.76 -5.13 -1.80", "Mo -1.87 -1.00 0.05", "Te -0.04 -2.06 1.78", "Te 0.32 -1.86 -1.44", "Mo -3.55 2.03 0.01", "Te -1.78 1.04 1.82", "Te -1.80 1.01 -1.80", "Mo 3.57 -4.19 -0.02", "Mo 2.69 -0.49 -0.19", "Te 3.57 -2.15 1.80", "Te 3.70 -2.28 -1.97"]}, "run_times": ["relaxation with r²SCAN+rVV10 in our DFT code (3 atoms): 9 s on 8 vCPUs (AMD EPYC).", "starting structures, relaxed by the learned potential PET-MAD-S 1.6 (63 atoms): 33 s on 4 vCPUs (AMD EPYC).", "r²SCAN+rVV10 relaxations in our DFT code, with searches for lower electronic states, 15 runs (63 to 64 atoms): 117 to 3,096 s each on 16 vCPUs (AMD EPYC, Intel Xeon).", "a search for resting places and paths, by the learned potential PET-MAD-S 1.6 (64 atoms): 1,888 s on 8 vCPUs (AMD EPYC).", "r²SCAN+rVV10 climbing elastic band in our DFT code, with a search for lower electronic states at its top, 5 runs (64 atoms): 1,695 to 3,753 s each on 16 vCPUs (AMD EPYC, Intel Xeon).", "single points in our DFT code, with searches for lower electronic states, by r²SCAN+rVV10, rev-vdW-DF2, RPBE, 5 runs (1 to 64 atoms): 18 to 1,991 s each on 16 vCPUs (AMD EPYC, AMD EPYC 9755).", "HSE06+rVV10 single point in our DFT code, started from r²SCAN+rVV10's, with searches for lower electronic states, 2 runs (64 atoms): 42 to 85 s each on one H100.", "single points in our DFT code, with searches for lower electronic states, by r²SCAN+rVV10 (63 atoms): 655 s on 16 vCPUs (AMD EPYC).", "HSE06+rVV10 single point in our DFT code, started from r²SCAN+rVV10's, with searches for lower electronic states, 2 runs (1 to 63 atoms): 13 to 39 s each on one H200.", "r²SCAN+rVV10 relaxation of the solid metal in our DFT code (2 atoms): 8 s on 8 vCPUs (AMD EPYC)."]}